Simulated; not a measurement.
{"formula": "Tl2CoNp3O12", "space_group": "P-1", "property": "magnetic ground state among collinear orders", "method": {"name": "r²SCAN+U (U = 2.3 eV on Co and 1 eV on Np)", "program": "dft", "known_error": "On oxides and halides with a U in our tests, it told rightly whether a magnet has a net moment or is an antiferromagnet in 158 of 184, missed measured ordered moments by 0.3 μB on average, and gave an order to 10 of 11 that really have none."}, "notes": ["The moments are spins alone, and a site's is that within a sphere whose radius is about 0.4 of its atom's shortest bond.", "A label such as Np3 counts that element's sites, in the structure's order.", "The values with spin–orbit coupling rest on a further run, with no atom moved and the spins started along c. All the others leave it out. A small change in an actinide's spin doesn't show that the coupling matters little.", "The moments on neptunium are the spins alone, without the orbital moment, which opposes the spin and is usually as large or larger. The real moments on neptunium, and their order, may be quite different, or they may vanish.", "In our tests on oxides, the gap in r²SCAN with a U missed measured ones by 0.5 eV on average, and was about as often too wide as too narrow.", "With spin–orbit coupling a gap in r²SCAN+U is usually too narrow, so it needn't be nearer the real one than the gap without.", "With a U, an order of the d orbitals can distort a crystal far more than it really does."], "caution": "Some of these results are doubtful; see the notes after them.", "values": {"magnetic_order": "ferromagnetic", "kind_of_order_is_decided_in_this_method": false, "net_moment_μB_per_formula_unit": 6.0, "magnetisation_T": 0.22, "site_moments_μB": {"Co": 2.88, "Np3": 1.05, "Np1": 0.06, "Np2": 0.96, "O4": 0.14, "O6": -0.04, "O5": -0.07}, "with_spin_orbit": {"sizes_of_spin_moments_μB": {"Co": 2.88, "Np": {"from": 0.06, "to": 0.98}}, "net_spin_moment_μB_per_formula_unit": 5.87}, "without_it_on_the_same_k_points": {"sizes_of_spin_moments_μB": {"Co": 2.88, "Np": {"from": 0.06, "to": 1.05}}, "net_spin_moment_μB_per_formula_unit": 6.0}, "list_of_orders": [{"order": "parallel spins", "energy_meV_per_magnetic_atom": 0}, {"order": "spins opposed in none of the Co–Np3 pairs at 3.70 Å, none at 6.71 Å and all at 6.75 Å", "energy_meV_per_magnetic_atom": 2.1}, {"order": "spins opposed in none of the Co–Np3 pairs at 3.70 Å, all at 6.71 Å and none at 6.75 Å", "energy_meV_per_magnetic_atom": 7.7}, {"order": "parallel spins on Co and Np3 with Np2 opposed", "energy_meV_per_magnetic_atom": 12.0}]}, "structure": {"cell": {"a": 7.399, "b": 7.47, "c": 7.48, "alpha": 64.07, "beta": 64.21, "gamma": 63.72}, "sites": [["Tl", "2i", 0.4906, 0.678, 0.7118], ["Co", "1a", 0, 0, 0], ["Np", "1b", 0, 0, 0.5], ["Np", "1c", 0, 0.5, 0], ["Np", "1d", 0.5, 0, 0], ["O", "2i", 0.0551, 0.6887, 0.0559], ["O", "2i", 0.0662, 0.0547, 0.6805], ["O", "2i", 0.0779, 0.7062, 0.6568], ["O", "2i", 0.2842, 0.9349, 0.9496], ["O", "2i", 0.3182, 0.3322, 0.9437], ["O", "2i", 0.3447, 0.9505, 0.2953]], "relaxed_in": "r²SCAN+U (U = 2.3 eV on Co and 1 eV on Np)", "starting_structure": "a calculated one from the Alexandria database"}, "ground_state": {"method": "r²SCAN+U", "program": "dft", "energy_above_hull_meV_per_atom": 108}, "notes_on_the_results": {"notes": ["By their coarse meshes of k-points, the list's energies can be several meV off.", "The crystal's relaxation moved far from the starting structure.", "The crystal's relaxation began in space group R-3m with 18 atoms in the primitive cell, and didn't keep that symmetry.", "The pairs that O bridges at over 140° are Co–O–Np at 3.70 Å (142°) and 3.74 Å (144°).", "This is the lowest state found from 25 collinear starts. The list's distances and energies, per magnetic atom, are from rougher runs with fewer k-points, on one structure close to the final one. With the two compared states relaxed and with the full k-points, the best other state lies 2.1 meV per magnetic atom higher. The list leaves out further states, from +19.7 up. The atoms that count as magnetic here are all of the Co and 2/3 of the Np.", "The electrons with a U may settle in several states, and this is the lowest that a search found in this cell. The orbitals with a U have less symmetry than the starting structure, and the atoms were free to follow."]}}